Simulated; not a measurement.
{"material": "amorphous Al₀.₉Y₀.₁O₁.₅ on 4H-SiC", "family": "amorphous insulators on GaN and silicon carbide", "design": {"channel": "4H-SiC", "host": "Al", "guest": "Y", "share": 0.1, "nitrogen": 0}, "what": "one periodic stack of amorphous Al₀.₉Y₀.₁O₁.₅ and 4H-SiC(0001), with two interfaces", "formula": "Al40Y4C120H24O78Si120", "method": "Quenched from the melt with the learned potential PET-MAD, and partly relaxed in r²SCAN with the channel's inner planes held. The barriers use this stack's line-up, HSE06 edges for the channel, and dielectric-dependent PBE0 edges for the vibrating glass. The channel is two mirrored halves, whose backs are capped with hydrogen and face each other across a gap.", "check_against_measurements": {"summary": "Barriers for holes were compared with 18 photoemission values from three groups, mostly of simple oxides on GaN. A change of insulator within one group's values was 0.63 eV off, against 1.03 eV for predicting no change, but among the metal oxides alone it was hardly better than predicting no change. Barriers for electrons failed the same check (1.6 eV off, no better than no change), and oxynitrides, the interface's own dipole and the other properties are unchecked.", "properties": {"barrier for holes": {"bar": "missed, with an error in a change of 0.63 eV, where 0.5 was allowed and predicting no change gives 1.03", "least_change_taken_as_resolved": "0.65 eV"}}, "failed": {"barrier for electrons": "an error in a change of 1.63 eV, against a bar of 0.50 and 1.60 for predicting no change"}}, "known_limit": "Against 12 measured cases on GaN and SiC, ten of this method's conduction edges were within about 0.8 eV, as often high as low. MgO's was about 3 eV too low, and that of an oxide of Al and Ti 1.5 eV too high. So a change in the barrier for electrons between insulators was no better than predicting none.", "caveats": ["By our own rule, a cell is partly crystallised if its cations' strongest Bragg peak is over half a perfect crystal's. Glassy ones have 0.15 to 0.4 of it, and some lie between.", "The hybrid's gaps of these glasses can miss those of real films by about 2 eV either way. Silica's is 9.9 eV against a measured 8.9 (Afanas'ev and Stesmans, 2000), and MgO's barriers on GaN are 2.3 eV for holes and 0.1 for electrons, against a measured 1.2 and 2.8 (Supardan and colleagues, 2019)."], "against_photoemission": "This very pair wasn't compared. In the check's Al₂O₃ on 4H-SiC, the insulator's conduction edge over the channel's valence edge is 0.82 eV below one group's measured value, and the barrier for holes is 0.71 eV above one group's measured value. This design may miss by another amount.", "quench_ps": 13.8, "partly_crystallised": false, "strongest_bragg_peak_of_the_cations": 0.259, "barriers_ev": {"electrons": 0.95, "holes": 2.962}, "r2scan_gap_at_one_k_point_ev": 2.359, "largest_force_left_ev_angstrom": 0.04, "structure_from_learned_potential": {"lattice_angstrom": [[9.228, 5.328, 0.0], [-9.228, 5.328, 0.0], [0.0, 0.0, 44.97]], "sites_fractional": [["Si", 0.9973, 0.5014, 0.6085], ["Si", 0.1694, 0.8351, 0.6089], ["Si", 0.001, 0.9999, 0.6101], ["Si", 0.1663, 0.3367, 0.6117], ["Si", 0.3342, 0.6661, 0.6083], ["Si", 0.3353, 0.1722, 0.6085], ["Si", 0.504, 0.5072, 0.6091], ["Si", 0.6702, 0.8336, 0.6087], ["Si", 0.4974, 0.0033, 0.6085], ["Si", 0.6654, 0.3397, 0.6089], ["Si", 0.8426, 0.6699, 0.6111], ["Si", 0.8262, 0.1595, 0.6104], ["C", 0.1683, 0.6669, 0.5951], ["C", 0.3327, 0.0032, 0.5948], ["C", 0.1667, 0.1709, 0.5968], ["C", 0.3334, 0.5004, 0.5958], ["C", 0.5009, 0.8353, 0.596], ["C", 0.4991, 0.3388, 0.5946], ["C", 0.6725, 0.669, 0.5959], ["C", 0.8343, 0.9991, 0.5951], ["C", 0.6647, 0.1692, 0.5958], ["C", 0.8342, 0.5022, 0.5949], ["C", 0.0039, 0.8359, 0.5953], ["C", 0.9974, 0.3317, 0.5973], ["Si", 0.1668, 0.6667, 0.5532], ["Si", 0.333, 0.0006, 0.5531], ["Si", 0.1664, 0.1678, 0.554], ["Si", 0.3329, 0.4993, 0.5534], ["Si", 0.5001, 0.8338, 0.5534], ["Si", 0.4998, 0.3346, 0.5531], ["Si", 0.6684, 0.667, 0.5536], ["Si", 0.8336, 0.9996, 0.5534], ["Si", 0.6664, 0.1672, 0.5536], ["Si", 0.8334, 0.5006, 0.5533], ["Si", 0.0003, 0.8336, 0.5536], ["Si", 0.9994, 0.3326, 0.5542], ["C", 0.1667, 0.5, 0.5395], ["C", 0.3333, 0.8333, 0.5395], ["C", 0.1667, 1.0, 0.5395], ["C", 0.3333, 0.3333, 0.5395], ["C", 0.5, 0.6667, 0.5395], ["C", 0.5, 0.1667, 0.5395], ["C", 0.6667, 0.5, 0.5395], ["C", 0.8333, 0.8333, 0.5395], ["C", 0.6667, 1.0, 0.5395], ["C", 0.8333, 0.3333, 0.5395], ["C", 0.0, 0.6667, 0.5395], ["C", 0.0, 0.1667, 0.5395], ["Si", 0.1667, 0.5, 0.4974], ["Si", 0.3333, 0.8333, 0.4974], ["Si", 0.1667, 1.0, 0.4974], ["Si", 0.3333, 0.3333, 0.4974], ["Si", 0.5, 0.6667, 0.4974], ["Si", 0.5, 0.1667, 0.4974], ["Si", 0.6667, 0.5, 0.4974], ["Si", 0.8333, 0.8333, 0.4974], ["Si", 0.6667, 1.0, 0.4974], ["Si", 0.8333, 0.3333, 0.4974], ["Si", 0.0, 0.6667, 0.4974], ["Si", 0.0, 0.1667, 0.4974], ["C", 0.1667, 0.6667, 0.4834], ["C", 0.3333, 0.0, 0.4834], ["C", 0.1667, 0.1667, 0.4834], ["C", 0.3333, 0.5, 0.4834], ["C", 0.5, 0.8333, 0.4834], ["C", 0.5, 0.3333, 0.4834], ["C", 0.6667, 0.6667, 0.4834], ["C", 0.8333, 0.0, 0.4834], ["C", 0.6667, 0.1667, 0.4834], ["C", 0.8333, 0.5, 0.4834], ["C", 0.0, 0.8333, 0.4834], ["C", 0.0, 0.3333, 0.4834], ["Si", 0.1667, 0.6667, 0.4414], ["Si", 0.3333, 0.0, 0.4414], ["Si", 0.1667, 0.1667, 0.4414], ["Si", 0.3333, 0.5, 0.4414], ["Si", 0.5, 0.8333, 0.4414], ["Si", 0.5, 0.3333, 0.4414], ["Si", 0.6667, 0.6667, 0.4414], ["Si", 0.8333, 0.0, 0.4414], ["Si", 0.6667, 0.1667, 0.4414], ["Si", 0.8333, 0.5, 0.4414], ["Si", 0.0, 0.8333, 0.4414], ["Si", 0.0, 0.3333, 0.4414], ["C", 1.0, 0.5, 0.4275], ["C", 0.1667, 0.8333, 0.4275], ["C", 0.0, 0.0, 0.4275], ["C", 0.1667, 0.3333, 0.4275], ["C", 0.3333, 0.6667, 0.4275], ["C", 0.3333, 0.1667, 0.4275], ["C", 0.5, 0.5, 0.4275], ["C", 0.6667, 0.8333, 0.4275], ["C", 0.5, 1.0, 0.4275], ["C", 0.6667, 0.3333, 0.4275], ["C", 0.8333, 0.6667, 0.4275], ["C", 0.8333, 0.1667, 0.4275], ["Si", 1.0, 0.5, 0.3854], ["Si", 0.1667, 0.8333, 0.3854], ["Si", 0.0, 0.0, 0.3854], ["Si", 0.1667, 0.3333, 0.3854], ["Si", 0.3333, 0.6667, 0.3854], ["Si", 0.3333, 0.1667, 0.3854], ["Si", 0.5, 0.5, 0.3854], ["Si", 0.6667, 0.8333, 0.3854], ["Si", 0.5, 1.0, 0.3854], ["Si", 0.6667, 0.3333, 0.3854], ["Si", 0.8333, 0.6667, 0.3854], ["Si", 0.8333, 0.1667, 0.3854], ["C", 0.1667, 0.6667, 0.3714], ["C", 0.3333, 0.0, 0.3714], ["C", 0.1667, 0.1667, 0.3714], ["C", 0.3333, 0.5, 0.3714], ["C", 0.5, 0.8333, 0.3714], ["C", 0.5, 0.3333, 0.3714], ["C", 0.6667, 0.6667, 0.3714], ["C", 0.8333, 0.0, 0.3714], ["C", 0.6667, 0.1667, 0.3714], ["C", 0.8333, 0.5, 0.3714], ["C", 0.0, 0.8333, 0.3714], ["C", 0.0, 0.3333, 0.3714], ["H", 0.1667, 0.6667, 0.3476], ["H", 0.3333, 0.0, 0.3476], ["H", 0.1667, 0.1667, 0.3476], ["H", 0.3333, 0.5, 0.3476], ["H", 0.5, 0.8333, 0.3476], ["H", 0.5, 0.3333, 0.3476], ["H", 0.6667, 0.6667, 0.3476], ["H", 0.8333, 0.0, 0.3476], ["H", 0.6667, 0.1667, 0.3476], ["H", 0.8333, 0.5, 0.3476], ["H", 0.0, 0.8333, 0.3476], ["H", 0.0, 0.3333, 0.3476], ["Si", 0.0042, 0.5087, 0.9996], ["Si", 0.1647, 0.833, 0.0005], ["Si", 0.0018, 0.0003, 0.9979], ["Si", 0.1655, 0.3363, 0.0077], ["Si", 0.3333, 0.6729, 0.9998], ["Si", 0.3351, 0.1665, 0.9989], ["Si", 0.4971, 0.4976, 0.9993], ["Si", 0.6636, 0.8359, 0.0014], ["Si", 0.4994, 0.007, 0.0014], ["Si", 0.6666, 0.3347, 0.9971], ["Si", 0.8301, 0.6777, 0.9963], ["Si", 0.8339, 0.1675, 0.9989], ["C", 0.1684, 0.6699, 0.0147], ["C", 0.3315, 0.0024, 0.0148], ["C", 0.1681, 0.169, 0.0129], ["C", 0.333, 0.5038, 0.0137], ["C", 0.4992, 0.8383, 0.0149], ["C", 0.5002, 0.3325, 0.0129], ["C", 0.6621, 0.6669, 0.0135], ["C", 0.8359, 0.0016, 0.013], ["C", 0.6693, 0.1716, 0.0136], ["C", 0.8319, 0.5059, 0.0111], ["C", 0.9979, 0.8351, 0.0137], ["C", 0.9986, 0.3363, 0.0144], ["Si", 0.1669, 0.6677, 0.0561], ["Si", 0.3332, 0.0006, 0.0562], ["Si", 0.1669, 0.1659, 0.0563], ["Si", 0.334, 0.5015, 0.0566], ["Si", 0.4997, 0.8345, 0.0563], ["Si", 0.5008, 0.3328, 0.0553], ["Si", 0.6665, 0.6664, 0.0555], ["Si", 0.8338, 0.9999, 0.0555], ["Si", 0.6672, 0.1678, 0.0556], ["Si", 0.8326, 0.5017, 0.0545], ["Si", 0.9986, 0.8328, 0.0554], ["Si", 0.999, 0.3338, 0.0567], ["C", 0.1667, 0.5, 0.0699], ["C", 0.3333, 0.8333, 0.0699], ["C", 0.1667, 1.0, 0.0699], ["C", 0.3333, 0.3333, 0.0699], ["C", 0.5, 0.6667, 0.0699], ["C", 0.5, 0.1667, 0.0699], ["C", 0.6667, 0.5, 0.0699], ["C", 0.8333, 0.8333, 0.0699], ["C", 0.6667, 1.0, 0.0699], ["C", 0.8333, 0.3333, 0.0699], ["C", 0.0, 0.6667, 0.0699], ["C", 0.0, 0.1667, 0.0699], ["Si", 0.1667, 0.5, 0.112], ["Si", 0.3333, 0.8333, 0.112], ["Si", 0.1667, 1.0, 0.112], ["Si", 0.3333, 0.3333, 0.112], ["Si", 0.5, 0.6667, 0.112], ["Si", 0.5, 0.1667, 0.112], ["Si", 0.6667, 0.5, 0.112], ["Si", 0.8333, 0.8333, 0.112], ["Si", 0.6667, 1.0, 0.112], ["Si", 0.8333, 0.3333, 0.112], ["Si", 0.0, 0.6667, 0.112], ["Si", 0.0, 0.1667, 0.112], ["C", 0.1667, 0.6667, 0.126], ["C", 0.3333, 0.0, 0.126], ["C", 0.1667, 0.1667, 0.126], ["C", 0.3333, 0.5, 0.126], ["C", 0.5, 0.8333, 0.126], ["C", 0.5, 0.3333, 0.126], ["C", 0.6667, 0.6667, 0.126], ["C", 0.8333, 0.0, 0.126], ["C", 0.6667, 0.1667, 0.126], ["C", 0.8333, 0.5, 0.126], ["C", 0.0, 0.8333, 0.126], ["C", 0.0, 0.3333, 0.126], ["Si", 0.1667, 0.6667, 0.168], ["Si", 0.3333, 0.0, 0.168], ["Si", 0.1667, 0.1667, 0.168], ["Si", 0.3333, 0.5, 0.168], ["Si", 0.5, 0.8333, 0.168], ["Si", 0.5, 0.3333, 0.168], ["Si", 0.6667, 0.6667, 0.168], ["Si", 0.8333, 0.0, 0.168], ["Si", 0.6667, 0.1667, 0.168], ["Si", 0.8333, 0.5, 0.168], ["Si", 0.0, 0.8333, 0.168], ["Si", 0.0, 0.3333, 0.168], ["C", 1.0, 0.5, 0.1818], ["C", 0.1667, 0.8333, 0.1818], ["C", 0.0, 0.0, 0.1818], ["C", 0.1667, 0.3333, 0.1818], ["C", 0.3333, 0.6667, 0.1818], ["C", 0.3333, 0.1667, 0.1818], ["C", 0.5, 0.5, 0.1818], ["C", 0.6667, 0.8333, 0.1818], ["C", 0.5, 1.0, 0.1818], ["C", 0.6667, 0.3333, 0.1818], ["C", 0.8333, 0.6667, 0.1818], ["C", 0.8333, 0.1667, 0.1818], ["Si", 1.0, 0.5, 0.224], ["Si", 0.1667, 0.8333, 0.224], ["Si", 0.0, 0.0, 0.224], ["Si", 0.1667, 0.3333, 0.224], ["Si", 0.3333, 0.6667, 0.224], ["Si", 0.3333, 0.1667, 0.224], ["Si", 0.5, 0.5, 0.224], ["Si", 0.6667, 0.8333, 0.224], ["Si", 0.5, 1.0, 0.224], ["Si", 0.6667, 0.3333, 0.224], ["Si", 0.8333, 0.6667, 0.224], ["Si", 0.8333, 0.1667, 0.224], ["C", 0.1667, 0.6667, 0.238], ["C", 0.3333, 0.0, 0.238], ["C", 0.1667, 0.1667, 0.238], ["C", 0.3333, 0.5, 0.238], ["C", 0.5, 0.8333, 0.238], ["C", 0.5, 0.3333, 0.238], ["C", 0.6667, 0.6667, 0.238], ["C", 0.8333, 0.0, 0.238], ["C", 0.6667, 0.1667, 0.238], ["C", 0.8333, 0.5, 0.238], ["C", 0.0, 0.8333, 0.238], ["C", 0.0, 0.3333, 0.238], ["H", 0.1667, 0.6667, 0.2618], ["H", 0.3333, 0.0, 0.2618], ["H", 0.1667, 0.1667, 0.2618], ["H", 0.3333, 0.5, 0.2618], ["H", 0.5, 0.8333, 0.2618], ["H", 0.5, 0.3333, 0.2618], ["H", 0.6667, 0.6667, 0.2618], ["H", 0.8333, 0.0, 0.2618], ["H", 0.6667, 0.1667, 0.2618], ["H", 0.8333, 0.5, 0.2618], ["H", 0.0, 0.8333, 0.2618], ["H", 0.0, 0.3333, 0.2618], ["Al", 0.8547, 0.2273, 0.7821], ["O", 0.0094, 0.0398, 0.7624], ["O", 0.3183, 0.487, 0.9071], ["O", 0.7122, 0.1101, 0.6996], ["Al", 0.5387, 0.3874, 0.6681], ["O", 0.0681, 0.475, 0.8401], ["O", 0.9032, 0.2197, 0.7446], ["O", 0.8474, 0.18, 0.9635], ["O", 0.8084, 0.9495, 0.9137], ["O", 0.6768, 0.332, 0.8505], ["Y", 0.8637, 0.3525, 0.9373], ["Al", 0.1933, 0.4117, 0.7701], ["O", 0.902, 0.7969, 0.8037], ["O", 0.1877, 0.2806, 0.8559], ["Al", 0.7902, 0.3036, 0.8718], ["O", 0.0955, 0.1193, 0.7014], ["Al", 0.149, 0.1491, 0.7393], ["O", 0.1691, 0.3608, 0.6491], ["Al", 0.1805, 0.3036, 0.6899], ["O", 0.4965, 0.0055, 0.9648], ["O", 0.1804, 0.827, 0.6454], ["O", 0.2973, 0.1244, 0.7473], ["O", 0.4515, 0.536, 0.8552], ["Al", 0.4149, 0.0962, 0.6679], ["O", 0.6087, 0.6848, 0.7709], ["Al", 0.7489, 0.7983, 0.9367], ["O", 0.6516, 0.3553, 0.644], ["O", 0.8468, 0.6536, 0.749], ["O", 0.1826, 0.8163, 0.7476], ["O", 0.0263, 0.0033, 0.962], ["Al", 0.6915, 0.9827, 0.6707], ["O", 0.1806, 0.6716, 0.6861], ["Al", 0.0523, 0.791, 0.8208], ["O", 0.4931, 0.6321, 0.7103], ["Al", 0.3589, 0.0368, 0.8184], ["Al", 0.8082, 0.0567, 0.7245], ["O", 0.2257, 0.3428, 0.7355], ["O", 0.8139, 0.9461, 0.6954], ["O", 0.039, 0.3125, 0.7974], ["Al", 0.5112, 0.6829, 0.6686], ["O", 0.0952, 0.6805, 0.7996], ["O", 0.701, 0.0713, 0.7984], ["O", 0.5136, 0.0753, 0.7454], ["Al", 0.1661, 0.98, 0.9468], ["O", 0.3605, 0.0036, 0.8555], ["O", 0.007, 0.5191, 0.6452], ["Al", 0.4652, 0.4893, 0.9268], ["O", 0.2443, 0.714, 0.8841], ["O", 0.6604, 0.513, 0.8037], ["O", 0.332, 0.9613, 0.695], ["Al", 0.0169, 0.6834, 0.6691], ["O", 0.8624, 0.2085, 0.8528], ["Al", 0.1424, 0.5114, 0.6662], ["O", 0.3515, 0.6882, 0.964], ["O", 0.645, 0.5145, 0.6966], ["Al", 0.0728, 0.5878, 0.8698], ["O", 0.8171, 0.7084, 0.9609], ["Al", 0.044, 0.2779, 0.8387], ["Al", 0.4197, 0.2729, 0.7711], ["Al", 0.0158, 0.7281, 0.7286], ["O", 0.2786, 0.5792, 0.792], ["O", 0.2421, 0.9807, 0.9116], ["O", 0.6604, 0.3213, 0.96], ["O", 0.0182, 0.5114, 0.9644], ["Al", 0.7658, 0.0383, 0.8342], ["O", 0.3244, 0.144, 0.9622], ["Al", 0.6263, 0.1905, 0.7166], ["O", 0.8726, 0.6765, 0.6465], ["O", 0.5122, 0.5269, 0.6464], ["O", 0.7014, 0.1797, 0.9022], ["O", 0.4761, 0.4753, 0.9643], ["Al", 0.4938, 0.8501, 0.9508], ["O", 0.3361, 0.6552, 0.6465], ["Al", 0.5501, 0.7541, 0.741], ["O", 0.4407, 0.3344, 0.9044], ["Al", 0.3269, 0.9825, 0.7339], ["O", 0.062, 0.7513, 0.8582], ["O", 0.9378, 0.0642, 0.8238], ["O", 0.0035, 0.999, 0.6457], ["Y", 0.4488, 0.7022, 0.8849], ["O", 0.0689, 0.3863, 0.6965], ["Al", 0.9746, 0.9534, 0.6826], ["O", 0.367, 0.3578, 0.6884], ["Al", 0.3351, 0.3813, 0.8781], ["O", 0.0765, 0.4951, 0.7572], ["Al", 0.5463, 0.9654, 0.7717], ["O", 0.6001, 0.6635, 0.9162], ["O", 0.677, 0.9374, 0.7485], ["O", 0.8327, 0.3741, 0.7958], ["Al", 0.2351, 0.8774, 0.8797], ["O", 0.4749, 0.9964, 0.6456], ["Al", 0.0351, 0.4924, 0.8012], ["O", 0.646, 0.9237, 0.8606], ["O", 0.3511, 0.1824, 0.645], ["Al", 0.2593, 0.7365, 0.7765], ["Al", 0.0109, 0.9928, 0.7991], ["O", 0.1676, 0.9802, 0.8113], ["O", 0.7654, 0.3459, 0.7327], ["Al", 0.337, 0.822, 0.6716], ["Al", 0.9615, 0.4068, 0.7256], ["O", 0.016, 0.8229, 0.6963], ["O", 0.3171, 0.3471, 0.7865], ["O", 0.5085, 0.8409, 0.6836], ["O", 0.9361, 0.561, 0.7074], ["O", 0.5481, 0.4052, 0.7467], ["Al", 0.6699, 0.3587, 0.8138], ["O", 0.5288, 0.2336, 0.6917], ["O", 0.4151, 0.7877, 0.7534], ["O", 0.4861, 0.2138, 0.8013], ["O", 0.7979, 0.1239, 0.6452], ["O", 0.3874, 0.9148, 0.7955], ["Al", 0.7472, 0.4978, 0.7249], ["Al", 0.7594, 0.666, 0.7812], ["Y", 0.4614, 0.5466, 0.8091], ["O", 0.9284, 0.4556, 0.8911], ["O", 0.6496, 0.8415, 0.9648], ["O", 0.6595, 0.8232, 0.6456], ["Al", 0.4762, 0.4616, 0.7177], ["Al", 0.6952, 0.0028, 0.8981], ["O", 0.5179, 0.8959, 0.9137], ["Y", 0.4793, 0.1646, 0.9244], ["O", 0.1638, 0.8358, 0.9648]]}, "structure_after_r2scan": {"lattice_angstrom": [[9.228, 5.328, 0.0], [-9.228, 5.328, 0.0], [0.0, 0.0, 44.97]], "sites_fractional": [["Si", 0.9974, 0.4982, 0.6085], ["Si", 0.1688, 0.832, 0.6089], ["Si", 0.0012, 0.9971, 0.6101], ["Si", 0.1666, 0.3337, 0.6117], ["Si", 0.3344, 0.6636, 0.6081], ["Si", 0.3362, 0.1697, 0.6086], ["Si", 0.504, 0.5042, 0.6091], ["Si", 0.6702, 0.8309, 0.6085], ["Si", 0.4972, 0.9999, 0.6086], ["Si", 0.6664, 0.337, 0.609], ["Si", 0.8427, 0.6672, 0.6111], ["Si", 0.8259, 0.1564, 0.6107], ["C", 0.1681, 0.6645, 0.595], ["C", 0.3326, 0.0006, 0.595], ["C", 0.1673, 0.1683, 0.597], ["C", 0.3337, 0.498, 0.5958], ["C", 0.5011, 0.8331, 0.5959], ["C", 0.4997, 0.3363, 0.5947], ["C", 0.6724, 0.6663, 0.5959], ["C", 0.8348, 0.997, 0.5952], ["C", 0.6648, 0.1667, 0.596], ["C", 0.8345, 0.4998, 0.5949], ["C", 0.0037, 0.8336, 0.5953], ["C", 0.9974, 0.3289, 0.5974], ["Si", 0.1668, 0.6662, 0.5532], ["Si", 0.3328, 0.0002, 0.5532], ["Si", 0.1666, 0.1674, 0.5541], ["Si", 0.3329, 0.4989, 0.5535], ["Si", 0.5001, 0.8334, 0.5534], ["Si", 0.4999, 0.3342, 0.5532], ["Si", 0.6685, 0.6665, 0.5537], ["Si", 0.8337, 0.9992, 0.5535], ["Si", 0.6663, 0.1668, 0.5537], ["Si", 0.8335, 0.5002, 0.5534], ["Si", 0.0004, 0.8332, 0.5536], ["Si", 0.9992, 0.3319, 0.5542], ["C", 0.1667, 0.5, 0.5395], ["C", 0.3333, 0.8333, 0.5395], ["C", 0.1667, 1.0, 0.5395], ["C", 0.3333, 0.3333, 0.5395], ["C", 0.5, 0.6667, 0.5395], ["C", 0.5, 0.1667, 0.5395], ["C", 0.6667, 0.5, 0.5395], ["C", 0.8333, 0.8333, 0.5395], ["C", 0.6667, 1.0, 0.5395], ["C", 0.8333, 0.3333, 0.5395], ["C", 0.0, 0.6667, 0.5395], ["C", 0.0, 0.1667, 0.5395], ["Si", 0.1667, 0.5, 0.4974], ["Si", 0.3333, 0.8333, 0.4974], ["Si", 0.1667, 1.0, 0.4974], ["Si", 0.3333, 0.3333, 0.4974], ["Si", 0.5, 0.6667, 0.4974], ["Si", 0.5, 0.1667, 0.4974], ["Si", 0.6667, 0.5, 0.4974], ["Si", 0.8333, 0.8333, 0.4974], ["Si", 0.6667, 1.0, 0.4974], ["Si", 0.8333, 0.3333, 0.4974], ["Si", 0.0, 0.6667, 0.4974], ["Si", 0.0, 0.1667, 0.4974], ["C", 0.1667, 0.6667, 0.4834], ["C", 0.3333, 0.0, 0.4834], ["C", 0.1667, 0.1667, 0.4834], ["C", 0.3333, 0.5, 0.4834], ["C", 0.5, 0.8333, 0.4834], ["C", 0.5, 0.3333, 0.4834], ["C", 0.6667, 0.6667, 0.4834], ["C", 0.8333, 0.0, 0.4834], ["C", 0.6667, 0.1667, 0.4834], ["C", 0.8333, 0.5, 0.4834], ["C", 0.0, 0.8333, 0.4834], ["C", 0.0, 0.3333, 0.4834], ["Si", 0.1667, 0.6667, 0.4414], ["Si", 0.3333, 0.0, 0.4414], ["Si", 0.1667, 0.1667, 0.4414], ["Si", 0.3333, 0.5, 0.4414], ["Si", 0.5, 0.8333, 0.4414], ["Si", 0.5, 0.3333, 0.4414], ["Si", 0.6667, 0.6667, 0.4414], ["Si", 0.8333, 0.0, 0.4414], ["Si", 0.6667, 0.1667, 0.4414], ["Si", 0.8333, 0.5, 0.4414], ["Si", 0.0, 0.8333, 0.4414], ["Si", 0.0, 0.3333, 0.4414], ["C", 1.0, 0.5, 0.4275], ["C", 0.1667, 0.8333, 0.4275], ["C", 0.0, 0.0, 0.4275], ["C", 0.1667, 0.3333, 0.4275], ["C", 0.3333, 0.6667, 0.4275], ["C", 0.3333, 0.1667, 0.4275], ["C", 0.5, 0.5, 0.4275], ["C", 0.6667, 0.8333, 0.4275], ["C", 0.5, 1.0, 0.4275], ["C", 0.6667, 0.3333, 0.4275], ["C", 0.8333, 0.6667, 0.4275], ["C", 0.8333, 0.1667, 0.4275], ["Si", 1.0, 0.5, 0.3854], ["Si", 0.1667, 0.8333, 0.3854], ["Si", 0.0, 0.0, 0.3854], ["Si", 0.1667, 0.3333, 0.3854], ["Si", 0.3333, 0.6667, 0.3854], ["Si", 0.3333, 0.1667, 0.3854], ["Si", 0.5, 0.5, 0.3854], ["Si", 0.6667, 0.8333, 0.3854], ["Si", 0.5, 1.0, 0.3854], ["Si", 0.6667, 0.3333, 0.3854], ["Si", 0.8333, 0.6667, 0.3854], ["Si", 0.8333, 0.1667, 0.3854], ["C", 0.1667, 0.6667, 0.3714], ["C", 0.3333, 0.0, 0.3714], ["C", 0.1667, 0.1667, 0.3714], ["C", 0.3333, 0.5, 0.3714], ["C", 0.5, 0.8333, 0.3714], ["C", 0.5, 0.3333, 0.3714], ["C", 0.6667, 0.6667, 0.3714], ["C", 0.8333, 0.0, 0.3714], ["C", 0.6667, 0.1667, 0.3714], ["C", 0.8333, 0.5, 0.3714], ["C", 0.0, 0.8333, 0.3714], ["C", 0.0, 0.3333, 0.3714], ["H", 0.1667, 0.6667, 0.3476], ["H", 0.3333, 0.0, 0.3476], ["H", 0.1667, 0.1667, 0.3476], ["H", 0.3333, 0.5, 0.3476], ["H", 0.5, 0.8333, 0.3476], ["H", 0.5, 0.3333, 0.3476], ["H", 0.6667, 0.6667, 0.3476], ["H", 0.8333, 0.0, 0.3476], ["H", 0.6667, 0.1667, 0.3476], ["H", 0.8333, 0.5, 0.3476], ["H", 0.0, 0.8333, 0.3476], ["H", 0.0, 0.3333, 0.3476], ["Si", 0.0033, 0.5055, 0.9997], ["Si", 0.1637, 0.8302, 0.0006], ["Si", 0.0011, 0.9977, 0.9981], ["Si", 0.1648, 0.334, 0.0074], ["Si", 0.3318, 0.6693, 0.0], ["Si", 0.3341, 0.1638, 0.999], ["Si", 0.4956, 0.4944, 0.9995], ["Si", 0.663, 0.8328, 0.0015], ["Si", 0.4986, 0.0036, 0.0014], ["Si", 0.6656, 0.3317, 0.9973], ["Si", 0.8295, 0.6743, 0.9967], ["Si", 0.8333, 0.165, 0.9991], ["C", 0.1671, 0.6672, 0.0147], ["C", 0.331, 0.9997, 0.0147], ["C", 0.1672, 0.1668, 0.0129], ["C", 0.3324, 0.5013, 0.014], ["C", 0.4987, 0.8356, 0.0149], ["C", 0.4995, 0.3303, 0.013], ["C", 0.6612, 0.6642, 0.0135], ["C", 0.8348, 0.9989, 0.0129], ["C", 0.668, 0.1686, 0.0136], ["C", 0.8313, 0.5033, 0.0111], ["C", 0.9973, 0.8326, 0.0139], ["C", 0.9981, 0.3338, 0.0144], ["Si", 0.1667, 0.6672, 0.0561], ["Si", 0.3332, 0.0001, 0.0561], ["Si", 0.1667, 0.1658, 0.0563], ["Si", 0.3336, 0.501, 0.0566], ["Si", 0.4995, 0.834, 0.0563], ["Si", 0.5006, 0.3322, 0.0553], ["Si", 0.6662, 0.6658, 0.0555], ["Si", 0.8337, 0.9993, 0.0554], ["Si", 0.6669, 0.1672, 0.0555], ["Si", 0.8325, 0.5012, 0.0545], ["Si", 0.9984, 0.8324, 0.0554], ["Si", 0.9991, 0.3334, 0.0566], ["C", 0.1667, 0.5, 0.0699], ["C", 0.3333, 0.8333, 0.0699], ["C", 0.1667, 1.0, 0.0699], ["C", 0.3333, 0.3333, 0.0699], ["C", 0.5, 0.6667, 0.0699], ["C", 0.5, 0.1667, 0.0699], ["C", 0.6667, 0.5, 0.0699], ["C", 0.8333, 0.8333, 0.0699], ["C", 0.6667, 1.0, 0.0699], ["C", 0.8333, 0.3333, 0.0699], ["C", 0.0, 0.6667, 0.0699], ["C", 0.0, 0.1667, 0.0699], ["Si", 0.1667, 0.5, 0.112], ["Si", 0.3333, 0.8333, 0.112], ["Si", 0.1667, 1.0, 0.112], ["Si", 0.3333, 0.3333, 0.112], ["Si", 0.5, 0.6667, 0.112], ["Si", 0.5, 0.1667, 0.112], ["Si", 0.6667, 0.5, 0.112], ["Si", 0.8333, 0.8333, 0.112], ["Si", 0.6667, 1.0, 0.112], ["Si", 0.8333, 0.3333, 0.112], ["Si", 0.0, 0.6667, 0.112], ["Si", 0.0, 0.1667, 0.112], ["C", 0.1667, 0.6667, 0.126], ["C", 0.3333, 0.0, 0.126], ["C", 0.1667, 0.1667, 0.126], ["C", 0.3333, 0.5, 0.126], ["C", 0.5, 0.8333, 0.126], ["C", 0.5, 0.3333, 0.126], ["C", 0.6667, 0.6667, 0.126], ["C", 0.8333, 0.0, 0.126], ["C", 0.6667, 0.1667, 0.126], ["C", 0.8333, 0.5, 0.126], ["C", 0.0, 0.8333, 0.126], ["C", 0.0, 0.3333, 0.126], ["Si", 0.1667, 0.6667, 0.168], ["Si", 0.3333, 0.0, 0.168], ["Si", 0.1667, 0.1667, 0.168], ["Si", 0.3333, 0.5, 0.168], ["Si", 0.5, 0.8333, 0.168], ["Si", 0.5, 0.3333, 0.168], ["Si", 0.6667, 0.6667, 0.168], ["Si", 0.8333, 0.0, 0.168], ["Si", 0.6667, 0.1667, 0.168], ["Si", 0.8333, 0.5, 0.168], ["Si", 0.0, 0.8333, 0.168], ["Si", 0.0, 0.3333, 0.168], ["C", 1.0, 0.5, 0.1818], ["C", 0.1667, 0.8333, 0.1818], ["C", 0.0, 0.0, 0.1818], ["C", 0.1667, 0.3333, 0.1818], ["C", 0.3333, 0.6667, 0.1818], ["C", 0.3333, 0.1667, 0.1818], ["C", 0.5, 0.5, 0.1818], ["C", 0.6667, 0.8333, 0.1818], ["C", 0.5, 1.0, 0.1818], ["C", 0.6667, 0.3333, 0.1818], ["C", 0.8333, 0.6667, 0.1818], ["C", 0.8333, 0.1667, 0.1818], ["Si", 1.0, 0.5, 0.224], ["Si", 0.1667, 0.8333, 0.224], ["Si", 0.0, 0.0, 0.224], ["Si", 0.1667, 0.3333, 0.224], ["Si", 0.3333, 0.6667, 0.224], ["Si", 0.3333, 0.1667, 0.224], ["Si", 0.5, 0.5, 0.224], ["Si", 0.6667, 0.8333, 0.224], ["Si", 0.5, 1.0, 0.224], ["Si", 0.6667, 0.3333, 0.224], ["Si", 0.8333, 0.6667, 0.224], ["Si", 0.8333, 0.1667, 0.224], ["C", 0.1667, 0.6667, 0.238], ["C", 0.3333, 0.0, 0.238], ["C", 0.1667, 0.1667, 0.238], ["C", 0.3333, 0.5, 0.238], ["C", 0.5, 0.8333, 0.238], ["C", 0.5, 0.3333, 0.238], ["C", 0.6667, 0.6667, 0.238], ["C", 0.8333, 0.0, 0.238], ["C", 0.6667, 0.1667, 0.238], ["C", 0.8333, 0.5, 0.238], ["C", 0.0, 0.8333, 0.238], ["C", 0.0, 0.3333, 0.238], ["H", 0.1667, 0.6667, 0.2618], ["H", 0.3333, 0.0, 0.2618], ["H", 0.1667, 0.1667, 0.2618], ["H", 0.3333, 0.5, 0.2618], ["H", 0.5, 0.8333, 0.2618], ["H", 0.5, 0.3333, 0.2618], ["H", 0.6667, 0.6667, 0.2618], ["H", 0.8333, 0.0, 0.2618], ["H", 0.6667, 0.1667, 0.2618], ["H", 0.8333, 0.5, 0.2618], ["H", 0.0, 0.8333, 0.2618], ["H", 0.0, 0.3333, 0.2618], ["Al", 0.8543, 0.2106, 0.7823], ["O", 0.0069, 0.0206, 0.7622], ["O", 0.3175, 0.4744, 0.9073], ["O", 0.7117, 0.0983, 0.6999], ["Al", 0.5351, 0.3747, 0.6674], ["O", 0.0674, 0.4601, 0.8403], ["O", 0.9013, 0.2047, 0.7447], ["O", 0.8465, 0.1772, 0.9637], ["O", 0.8064, 0.9398, 0.9138], ["O", 0.675, 0.3165, 0.8502], ["Y", 0.8624, 0.3476, 0.9373], ["Al", 0.1918, 0.396, 0.7704], ["O", 0.9001, 0.7802, 0.8041], ["O", 0.1836, 0.2643, 0.857], ["Al", 0.7889, 0.2897, 0.8716], ["O", 0.0968, 0.1076, 0.7011], ["Al", 0.1459, 0.1328, 0.7392], ["O", 0.1697, 0.3558, 0.6492], ["Al", 0.1805, 0.2945, 0.691], ["O", 0.496, 0.9999, 0.9646], ["O", 0.18, 0.8221, 0.6455], ["O", 0.2955, 0.1102, 0.7473], ["O", 0.4478, 0.5229, 0.8553], ["Al", 0.4083, 0.0841, 0.668], ["O", 0.6092, 0.6722, 0.7716], ["Al", 0.7458, 0.7894, 0.937], ["O", 0.6549, 0.3517, 0.6441], ["O", 0.8464, 0.6396, 0.7489], ["O", 0.1823, 0.8021, 0.7477], ["O", 0.0266, 0.0006, 0.9622], ["Al", 0.6922, 0.9751, 0.6705], ["O", 0.1804, 0.6628, 0.686], ["Al", 0.051, 0.7757, 0.8209], ["O", 0.4993, 0.624, 0.7103], ["Al", 0.3577, 0.0218, 0.8184], ["Al", 0.8058, 0.0426, 0.7244], ["O", 0.2158, 0.324, 0.736], ["O", 0.8142, 0.9354, 0.6951], ["O", 0.0382, 0.2963, 0.7977], ["Al", 0.5124, 0.676, 0.6684], ["O", 0.0949, 0.6654, 0.7999], ["O", 0.6993, 0.0554, 0.7985], ["O", 0.5115, 0.0602, 0.7453], ["Al", 0.1651, 0.9756, 0.9467], ["O", 0.358, 0.9879, 0.8555], ["O", 0.0066, 0.513, 0.6452], ["Al", 0.4642, 0.4782, 0.927], ["O", 0.2417, 0.7007, 0.8849], ["O", 0.6598, 0.4962, 0.8036], ["O", 0.3293, 0.9489, 0.6951], ["Al", 0.019, 0.6773, 0.6685], ["O", 0.8602, 0.1926, 0.853], ["Al", 0.1397, 0.5011, 0.6664], ["O", 0.3492, 0.6835, 0.9643], ["O", 0.647, 0.5007, 0.6962], ["Al", 0.0718, 0.5744, 0.8696], ["O", 0.8159, 0.7033, 0.9612], ["Al", 0.0422, 0.262, 0.8389], ["Al", 0.4187, 0.2587, 0.7708], ["Al", 0.0159, 0.7156, 0.7286], ["O", 0.2765, 0.5632, 0.7923], ["O", 0.2415, 0.9715, 0.9118], ["O", 0.6595, 0.3165, 0.9602], ["O", 0.0153, 0.5045, 0.9644], ["Al", 0.764, 0.0226, 0.8342], ["O", 0.3234, 0.139, 0.9622], ["Al", 0.6233, 0.1772, 0.7164], ["O", 0.8743, 0.6729, 0.6465], ["O", 0.511, 0.5203, 0.6466], ["O", 0.6999, 0.1678, 0.9023], ["O", 0.4716, 0.4688, 0.9646], ["Al", 0.4917, 0.8432, 0.9509], ["O", 0.3369, 0.6524, 0.6462], ["Al", 0.5509, 0.741, 0.7416], ["O", 0.4421, 0.3245, 0.9047], ["Al", 0.325, 0.9687, 0.7338], ["O", 0.0603, 0.7371, 0.8584], ["O", 0.9352, 0.0479, 0.8235], ["O", 0.0045, 0.9936, 0.6457], ["Y", 0.4466, 0.6891, 0.8851], ["O", 0.0677, 0.3761, 0.6966], ["Al", 0.9746, 0.9427, 0.6822], ["O", 0.367, 0.3504, 0.6891], ["Al", 0.3333, 0.3681, 0.8784], ["O", 0.0735, 0.479, 0.7579], ["Al", 0.5442, 0.9509, 0.7716], ["O", 0.5984, 0.6529, 0.9164], ["O", 0.676, 0.9242, 0.7487], ["O", 0.8323, 0.357, 0.7962], ["Al", 0.233, 0.8647, 0.8801], ["O", 0.4717, 0.9879, 0.6457], ["Al", 0.0352, 0.477, 0.8012], ["O", 0.6434, 0.9091, 0.8607], ["O", 0.3565, 0.1813, 0.6452], ["Al", 0.2584, 0.7209, 0.7768], ["Al", 0.0084, 0.9756, 0.799], ["O", 0.1661, 0.9645, 0.8112], ["O", 0.7635, 0.3319, 0.7326], ["Al", 0.3377, 0.8121, 0.6712], ["Al", 0.9596, 0.3922, 0.7261], ["O", 0.0154, 0.8123, 0.6965], ["O", 0.3161, 0.3315, 0.7867], ["O", 0.5088, 0.8322, 0.6838], ["O", 0.9369, 0.5489, 0.7077], ["O", 0.5467, 0.3922, 0.7467], ["Al", 0.6689, 0.3415, 0.8134], ["O", 0.5254, 0.2203, 0.6917], ["O", 0.4145, 0.7719, 0.754], ["O", 0.4848, 0.1975, 0.8009], ["O", 0.796, 0.1185, 0.6454], ["O", 0.3864, 0.899, 0.7959], ["Al", 0.7506, 0.4855, 0.7243], ["Al", 0.7584, 0.6497, 0.7812], ["Y", 0.4603, 0.5304, 0.8093], ["O", 0.9262, 0.4428, 0.8908], ["O", 0.6473, 0.8349, 0.9647], ["O", 0.6598, 0.8179, 0.6454], ["Al", 0.4845, 0.4544, 0.7172], ["Al", 0.6926, 0.9914, 0.8979], ["O", 0.5154, 0.8847, 0.9136], ["Y", 0.4795, 0.1539, 0.9254], ["O", 0.1619, 0.832, 0.965]]}, "definitions": "The barrier for holes is the channel's valence edge less the insulator's, and that for electrons is the insulator's conduction edge less the channel's. By our own rule, the glass's valence edge passes over one filled level for every 20 anions, which in oxides usually puts it 0.2 to 0.7 eV under the highest, and with nitrogen can put it further. Its conduction edge passes over up to as many empty levels that are spread over fewer than ten atoms.", "run_times": ["r²SCAN and HSE06 on the channel's crystal (8 atoms): 8 s on 16 vCPUs (Intel Xeon).", "melt, quench and vibrations of the glass with PET-MAD, 6 runs (120 atoms): 1,290 to 1,602 s each on 4 vCPUs (Intel Xeon).", "r²SCAN relaxation of the glass in the DFT code, 6 runs (120 atoms): 128 to 296 s each on 16 vCPUs (AMD EPYC, Intel Xeon).", "levels of the glass in the DFT code, once with HSE06 and twice with dielectric-dependent PBE0, 6 runs (120 atoms): 147 to 430 s each on 16 vCPUs (AMD EPYC, Intel Xeon).", "melt and quench of the insulator on the channel with PET-MAD, 10 runs (290 atoms): 771 to 1,997 s each on 16 vCPUs (AMD EPYC, Intel Xeon).", "r²SCAN relaxation of the stack in the DFT code, 10 runs (386 atoms): 148 to 432 s each on 16 vCPUs (AMD EPYC, Intel Xeon)."]}